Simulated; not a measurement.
{"formula": "SrAl2(PO4)2F2", "space_group": "P2_12_12_1", "property": "second-order optical susceptibility", "method": {"name": "r²SCAN perturbation theory to third order, for the electrons at low frequency with the ions held", "program": "The DFT code, with our own scripts for the figures over directions", "known_error": "In our tests on 17 crystals with gaps over 1.5 eV in r²SCAN, a main entry was typically 15% from the one measured with infrared light and at worst 3 times it, in NaNO₂, and small entries were far rougher."}, "notes": ["The response has local fields but no excitons, and keeps r²SCAN's own gap, which is about 6.3 eV on its k-mesh, though a mesh can miss the band edges.", "d is half of χ⁽²⁾, in Voigt's notation with x, y and z along a, b and c. Symmetry, and Kleinman's at low frequency, gives the entries that aren't listed, and all change sign in the inverted crystal.", "A powder's d is Kurtz and Perry's root mean square over orientations, which ignores phase matching. The largest d is a size, without its sign.", "Miller's ratio is the powder's d over the cube of the mean linear susceptibility.", "The remaining notes are on the crystal's structure and ground state.", "The gap in r²SCAN is typically 20 to 30% too narrow, by our tests."], "structure": {"cell": {"a": 4.668, "b": 12.029, "c": 12.206}, "sites": [["Sr", "4a", 0.2473, 0.0042, 0.2633], ["Al", "4a", 0.0054, 0.1439, 0.5021], ["Al", "4a", 0.2475, 0.2499, 0.1067], ["P", "4a", 0.0278, 0.5345, 0.4993], ["P", "4a", 0.2459, 0.2599, 0.7165], ["O", "4a", 0.0118, 0.8058, 0.7188], ["O", "4a", 0.0324, 0.7936, 0.2933], ["O", "4a", 0.092, 0.1055, 0.0948], ["O", "4a", 0.0983, 0.6045, 0.6026], ["O", "4a", 0.1305, 0.6424, 0.1494], ["O", "4a", 0.1506, 0.1618, 0.644], ["O", "4a", 0.2003, 0.9518, 0.9593], ["O", "4a", 0.214, 0.5262, 0.9528], ["F", "4a", 0.0165, 0.2919, 0.9937], ["F", "4a", 0.2145, 0.2632, 0.4614]], "relaxed_in": "r²SCAN", "starting_structure": "a measured one from the Crystallography Open Database"}, "values": {"powder_d_pm_per_V": 0.04, "largest_d_with_pump_and_harmonic_polarised_alike_pm_per_V": 0.06, "light_polarised_for_that_d": "at θ = 55° from z and φ = 45° from x", "d_pm_per_V": {"d14": -0.05}, "refractive_indices_for_light_polarised": {"along a": 1.578, "along b": 1.605, "along c": 1.607}, "miller_ratio_pm_per_V": 0.011}, "ground_state": {"method": "r²SCAN", "program": "dft", "energy_above_hull_meV_per_atom": 0, "magnetic_order": "none"}, "run_times": {"this_property": ["r²SCAN DFPT Raman tensors and χ⁽²⁾ with their ground state (60 atoms, 4 k-points, 32-point k-mesh for the density and further k-points of its own for the field's response): 1.7 min on 16 vCPUs (AMD EPYC)."]}}